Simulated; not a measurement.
{"formula": "NbAuIn2", "space_group": "P4/mmm", "property": "plasma frequency and Fermi velocity", "method": {"name": "r²SCAN", "program": "The DFT code and BoltzTraP2 26.3.1", "known_error": "In our tests on 28 metals, its plasma frequencies missed the measured ones by 13% in the median and were mostly too high, most of all in the magnets Fe and FeSn, at 1.7 and 2.6 times the measured."}, "notes": ["BoltzTraP2 interpolated the bands from 612 irreducible k-points. The sums over the Fermi surface are at 300 K, without spin–orbit coupling. The plasma frequency is Drude's, unscreened. All electrons are taken to have one mean free path λ, which isn't calculated. Correlations that make electrons heavier are left out."], "structure": {"cell": {"a": 4.367, "c": 4.046}, "sites": [["Nb", "1a", 0, 0, 0], ["Au", "1c", 0.5, 0.5, 0], ["In", "2e", 0, 0.5, 0.5]], "relaxed_in": "r²SCAN", "starting_structure": "a calculated one from the Alexandria database"}, "values": {"plasma_frequency_eV": 4.24, "rms_fermi_velocity_1e5_m_per_s": 7.34, "resistivity_times_mean_free_path_1e-16_ohm_m2": 22.2, "lowest_plasma_frequency_eV": 4.22, "highest_plasma_frequency_eV": 4.25, "resistivity_times_mean_free_path_along_best_axis_1e-16_ohm_m2": 21.6, "resistivity_times_mean_free_path_along_worst_axis_1e-16_ohm_m2": 22.5}, "ground_state": {"method": "r²SCAN", "program": "dft", "energy_above_hull_meV_per_atom": 108, "magnetic_order": "none"}, "notes_on_the_results": {"notes": ["The plasma frequency is 4.25 eV in the ab plane and 4.22 along c, with a root mean square of 4.24. On their own k-mesh, these sums have 0.25 states per eV and atom at the Fermi level.", "The resistivity times λ is 22.5 × 10⁻¹⁶ Ω m² in the ab plane and 21.6 along c, with a harmonic mean of 22.2."]}, "run_times": {"this_property": ["r²SCAN single point with band energies, 5 runs (4 atoms, 588 k-points): from 5 s (bands at 105 k-points) to 24 s (bands at 612 k-points) on 4 vCPUs, summing to 76 s.", "BoltzTraP2, band interpolation and Boltzmann transport, 3 runs (4 atoms, 3 bands): from 9 s (250 irreducible k-points) to 11 s (612 irreducible k-points) on 4 vCPUs (Intel Xeon), summing to 30 s.", "Together these used 7.1 vCPU-minutes."]}}